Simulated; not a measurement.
{"formula": "Sr2MgGe2O7", "space_group": "P-42_1m", "property": "effective masses", "method": {"name": "r²SCAN without spin–orbit coupling or phonons, as the bare bands' conductivity masses, averaged over each edge's carriers at 300 K", "program": "The DFT code and BoltzTraP2 26.3.1"}, "notes": ["A carrier's mass is the harmonic mean over directions.", "The distance to the next band is the least at one k-point, among the states within 0.1 eV of the edge.", "Coordinates of k are in the reciprocal axes of the conventional cell.", "The remaining notes are on the crystal's structure and ground state.", "The gap in r²SCAN is typically 20 to 30% too narrow, by our tests."], "caution": "Some of these results are doubtful; see the notes after them.", "structure": {"cell": {"a": 8.175, "c": 5.318}, "sites": [["Sr", "4e", 0.1652, 0.6652, 0.4917], ["Mg", "2a", 0, 0, 0], ["Ge", "4e", 0.3572, 0.8572, 0.0505], ["O", "2c", 0, 0.5, 0.8168], ["O", "4e", 0.3616, 0.8616, 0.7261], ["O", "8f", 0.0816, 0.1783, 0.7949]], "relaxed_in": "r²SCAN", "starting_structure": "a calculated one from the Materials Project"}, "values": {"electron_mass_mₑ": 0.43, "electron_masses_by_direction_mₑ": {"in the ab plane": 0.43, "along c": 0.44}, "electron_density_of_states_mass_mₑ": 0.43, "effective_density_of_conduction_states_at_300_K_per_cm3": 7e+18, "conduction_bottom_at": "Γ", "distance_to_the_next_conduction_band_eV": 1.96, "hole_mass_mₑ": 9.2, "hole_masses_by_direction_mₑ": {"in the ab plane": 15, "along c": 5.3}, "hole_density_of_states_mass_mₑ": 19, "effective_density_of_valence_states_at_300_K_per_cm3": 2.1e+21, "valence_top_at": "near k = (0.22, 0.22, 0.5)", "distance_to_the_next_valence_band_eV": 0.0}, "ground_state": {"method": "r²SCAN", "program": "dft", "energy_above_hull_meV_per_atom": 0, "magnetic_order": "none"}, "notes_on_the_results": {"notes": ["HSE06 puts the valence top at Z, so the holes' masses may differ from these."], "on_the_method": {"known_error": "We have no test on bands as narrow as its holes', whose masses depend strongly on the functional, and whose real carriers often hop as small polarons, while in our tests the electrons' masses of 12 semiconductors were 8% off HSE06's."}}, "run_times": {"this_property": ["r²SCAN single point with band energies, 5 runs (24 atoms, 24 k-points): from 9 s (bands at 26 k-points) to 72 s (bands at 320 k-points) on 16 vCPUs, summing to 4.7 min.", "r²SCAN single point with band energies, 2 runs (24 atoms, 24 k-points): 17 s (bands at 1 k-point) and 32 s (bands at 17 k-points) on 4 vCPUs (AMD EPYC).", "BoltzTraP2, band interpolation and Boltzmann transport (24 atoms, 13 bands, 296 irreducible k-points): 15 s on 4 vCPUs (AMD EPYC).", "Together these used 79 vCPU-minutes."]}}